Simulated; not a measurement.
{"formula": "Nb3Rh3Ir2", "space_group": "Pmmm", "property": "relaxed structure and formation energy", "method": {"name": "r²SCAN", "program": "dft", "known_error": "On alloys and other crystals with few anions or none in our tests, it missed measured formation enthalpies by 0.05 eV per atom and volumes by 1.5% on average. Its competing phases and elements may have used any of our builds. Put on one zero, their energies agreed within 0.13 meV per atom in nine of ten, but about one magnetic run in fifty ended in another state."}, "notes": ["A learned potential took the relaxation's first steps, and DFT finished it. No distortion of lower symmetry was looked for, except any that an order of spins or orbitals brings, so the crystal may be unstable against one.", "The values with spin–orbit coupling rest on a further run, with no atom moved. All the others leave it out.", "The hull is built from a list of measured and predicted phases of these elements, in the same method. Most of those were relaxed by a learned potential and then loosely by DFT, which in a few left the potential's cell as it was.", "In our tests the cohesive energies of 22 transition metals missed by 0.4 eV per atom on average, and a compound carries its elements' errors in proportion.", "The states at the Fermi level are averaged over about 0.1 eV.", "A label such as Nb1 counts that element's sites, in the structure's order.", "The formation energy is relative to bcc Nb, fcc Rh and fcc Ir.", "Our list of phases has no other structure of this formula, so none was compared."], "values": {"formation_energy_eV_per_atom": -0.558, "energy_above_hull_meV_per_atom": 28, "cohesive_energy_eV_per_atom": 6.79, "band_gap_eV": 0.0, "states_at_fermi_level_per_eV_per_atom": 0.76, "unenhanced_sommerfeld_coefficient_mJ_per_K2_per_mol_of_atoms": 1.79, "density_g_per_cm3": 13.27, "volume_Å3_per_atom": 15.2, "magnetic_order": "none", "formation_energy_with_spin_orbit_eV_per_atom": -0.556, "band_gap_with_spin_orbit_eV": 0.0, "states_at_fermi_level_with_spin_orbit_per_eV_per_atom": 0.77, "dimensions_of_bonding": 3, "is_polar": false, "nearest_neighbours_Å": {"Nb–Rh": 2.71, "Nb–Ir": 2.75}, "neighbours": {"Nb1": "4 Rh at 2.75 Å, 4 Ir at 2.82 Å and 4 Nb at 2.89 Å [cuboctahedron]", "Nb2": "6 Rh (2 at 2.71, 2 at 2.73 and 2 at 2.88 Å), 4 Ir at 2.75 Å and 2 Nb at 2.89 Å [cuboctahedron]", "Rh1": "4 Nb at 2.73 Å, 4 Rh at 2.75 Å and 4 Ir at 2.76 Å [cuboctahedron]", "Rh2": "8 Nb (4 at 2.75 and 4 at 2.88 Å) and 4 Ir at 2.83 Å [cuboctahedron]", "Rh3": "4 Nb at 2.71 Å, 4 Rh at 2.75 Å and 4 Ir at 2.78 Å [cuboctahedron]", "Ir": "6 Nb (4 at 2.75 and 2 at 2.82 Å) and 6 Rh (2 at 2.76, 2 at 2.78 and 2 at 2.83 Å) [cuboctahedron]"}, "shortest_distances_of_other_pairs_Å": {"Ir–Ir": 3.86}, "lowest_mixture_of_other_formulas": [{"formula": "NbRh3", "space_group": "P6_3/mmc", "share_of_atoms": 0.5, "formation_energy_eV_per_atom": -0.582, "structure_is_from": "the Materials Project"}, {"formula": "NbIr", "space_group": "Cmcm", "share_of_atoms": 0.5, "formation_energy_eV_per_atom": -0.59}], "energy_above_that_mixture_meV_per_atom": 28}, "structure": {"cell": {"a": 3.864, "b": 3.903, "c": 8.064}, "sites": [["Nb", "1a", 0, 0, 0], ["Nb", "2r", 0, 0.5, 0.2642], ["Rh", "1c", 0, 0, 0.5], ["Rh", "1f", 0.5, 0.5, 0], ["Rh", "1h", 0.5, 0.5, 0.5], ["Ir", "2s", 0.5, 0, 0.2548]], "relaxed_in": "r²SCAN", "before_relaxation": {"source": "a calculated one from the Alexandria database", "space_group": "Pmmm", "cell": {"a": 3.895, "b": 3.953, "c": 8.103}, "sites": [["Nb", "1a", 0, 0, 0], ["Nb", "2r", 0, 0.5, 0.2634], ["Rh", "1c", 0, 0, 0.5], ["Rh", "1f", 0.5, 0.5, 0], ["Rh", "1h", 0.5, 0.5, 0.5], ["Ir", "2s", 0.5, 0, 0.254]]}}, "notes_on_the_results": {"notes": ["No lower state came from starting with parallel or opposed spins. The first, coarse run had moments, which died in the relaxation."]}, "run_times": {"relaxation_and_ground_state": ["The learned potential PET-MAD, first guess at the structure, which DFT may not use (8 atoms): 10 s on 4 vCPUs (Intel Xeon).", "r²SCAN single point, 9 runs (8 atoms): from 11 s (294 k-points, light settings) to 21 s (726 k-points) on 4 vCPUs (AMD EPYC), summing to 2.2 min.", "r²SCAN single point, 5 runs (16 atoms, spin-polarised, light settings): from 11 s (150 k-points) to 18 s (147 k-points) on 16 vCPUs (AMD EPYC), summing to 74 s.", "r²SCAN relaxation, 2 runs (8 atoms, 294 k-points, spin-polarised): 11 s (5 steps) and 15 s (6 steps) on 16 vCPUs (AMD EPYC).", "r²SCAN single point with band energies (8 atoms, 392 k-points, bands at 324 k-points): 5 s on 16 vCPUs (AMD EPYC).", "r²SCAN single point with density of states (8 atoms, 144 k-points, 1,152-point k-mesh for the density of states): 16 s on 4 vCPUs (AMD EPYC).", "r²SCAN+SOC single point with density of states (8 atoms, 144 k-points, 1,152-point k-mesh for the density of states): 23 s on 16 vCPUs (AMD EPYC).", "Together these used 45 vCPU-minutes."]}}